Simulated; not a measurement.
{"formula": "CaNb2O4", "space_group": "Pbcm", "property": "elastic stiffness", "method": {"name": "r²SCAN, from the stresses under strains of about 1% with the atoms relaxed, at 0 K", "program": "dft", "known_error": "In our tests of r²SCAN on semiconductors and insulators without moments, the bulk modulus was typically 6% from the measured one (167 crystals), and the shear modulus 4%, mostly too high (57)."}, "notes": ["The constants are the independent ones, in Voigt's notation, with x along a and y in the plane of a and b.", "The first three moduli are a polycrystal's, as Hill's means of Reuss's and Voigt's bounds, and they give the sound speeds and the Debye temperature. The hydrostatic bulk modulus is a single crystal's, in the limit of zero pressure. The minimum conductivity is Cahill's estimate of what vibrations alone would carry in the same solid fully disordered, at high temperature, and isn't the crystal's.", "An elastically stable crystal can still have unstable vibrations.", "The remaining notes are on the crystal's structure and ground state.", "The gap in r²SCAN is typically 20 to 30% too narrow, by our tests."], "caution": "Some of these results are doubtful; see the notes after them.", "values": {"bulk_modulus_GPa": 167, "shear_modulus_GPa": 87.9, "young_modulus_GPa": 224, "poisson_ratio": 0.28, "elastically_stable": true, "elastic_constants_GPa": {"C11": 383, "C12": 59.1, "C13": 119, "C22": 299, "C23": 53.6, "C33": 380, "C44": 34.7, "C55": 133, "C66": 62.0}, "density_g_per_cm3": 5.48, "hydrostatic_bulk_modulus_GPa": 164, "bulk_modulus_bounds_GPa": [164, 169], "shear_modulus_bounds_GPa": [74.4, 101], "universal_anisotropy_index": 1.8, "bulk_over_shear_modulus": 1.9, "young_moduli_along_x_y_z_GPa": [340, 286, 339], "linear_compressibilities_along_x_y_z_per_TPa": [1.66, 2.71, 1.73], "longitudinal_sound_speed_km_per_s": 7.2, "transverse_sound_speed_km_per_s": 4.01, "mean_sound_speed_km_per_s": 4.46, "debye_temperature_K": 571, "minimum_lattice_thermal_conductivity_W_per_m_K": 1.6}, "structure": {"cell": {"a": 5.058, "b": 11.896, "c": 5.844}, "sites": [["Ca", "4d", 0.1914, 0.0038, 0.25], ["Nb", "4c", 0.3441, 0.25, 0], ["Nb", "4d", 0.1596, 0.7463, 0.25], ["O", "4d", 0.4859, 0.8565, 0.25], ["O", "4d", 0.494, 0.6401, 0.25], ["O", "8e", 0.0075, 0.1378, 0.5043]], "relaxed_in": "r²SCAN", "starting_structure": "a measured one from the Crystallography Open Database"}, "ground_state": {"method": "r²SCAN", "program": "dft", "energy_above_hull_meV_per_atom": 0, "magnetic_order": "none"}, "notes_on_the_results": {"notes": ["The crystal is so anisotropic that its polycrystal's shear modulus, and what follows from that, is only a rough guide."]}, "run_times": {"this_property": ["r²SCAN relaxation in a fixed cell for the elastic constants, 7 runs (28 atoms, 60 k-points): from 16 s (3 steps) to 78 s (5 steps) on 16 vCPUs (AMD EPYC), summing to 4.1 min."]}}